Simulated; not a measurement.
{"formula": "BaFeSi4O10", "space_group": "P4/ncc", "property": "the elastic constants, and the bulk, shear and Young's moduli", "method": {"name": "small strains, starting from the crystal as relaxed in optB88-vdW", "program": "VASP 6.6.1", "run_in": "optB88-vdW", "as_run": ["VASP strained the relaxed crystal, in optB88-vdW."], "by_quantity": ["bulk modulus: optB88-vdW, Hill's mean"], "in_general": "The cell is strained slightly along each independent direction, its atoms are relaxed, and the elastic constants are read from the stresses, in the ground state's own method and magnetic order. The moduli are Hill's means for a dense polycrystal at 0 K. They say how a perfect crystal gives at first, and nothing of when it yields or breaks. Our DFT code, VASP or ABINIT gives the forces and stresses, and our own scripts fit the constants to them. Outside our DFT code they also relax the atoms, and they correct VASP's stress for its cutoff."}, "notes": ["VASP strained the relaxed crystal, in optB88-vdW."], "structure": {"origin_choice": 2, "cell": {"a": 7.563, "c": 16.228}, "sites": [["Ba", "4b", 0.75, 0.25, 0], ["Fe", "4c", 0.25, 0.25, 0.0905], ["Si", "16g", 0.0163, 0.0661, 0.3461], ["O", "8f", 0.5298, 0.4702, 0.25], ["O", "16g", 0.0013, 0.2199, 0.8643], ["O", "16g", 0.0244, 0.116, 0.0894]], "relaxed_in": "optB88-vdW", "starting_structure": "a measured one from the Crystallography Open Database"}, "values": {"bulk_modulus_in_GPa": 87, "shear_modulus_in_GPa": 26, "Young's_modulus_in_GPa": 72}, "notes_on_the_results": {"notes": ["Elastic constants in GPa (atoms relaxed under strains of about 1%, x along a and y in the plane of a and b): C₁₁ = 146, C₁₂ = 94.8, C₁₃ = 60.1, C₃₃ = 95.7, C₄₄ = 19.7, C₆₆ = 41.2.", "A polycrystal, by Hill's mean: bulk modulus 86.7 GPa, shear modulus 26.4 GPa, Young's modulus 71.8 GPa, Poisson's ratio 0.36."]}, "run_times": {"this_calculation": ["The learned potential PET-OMat, finite-difference Hessian to precondition DFT's relaxation, 5 runs (64 atoms): 17 to 25 s each on 4 vCPUs (Intel Xeon), summing to 1.7 min.", "VASP, optB88-vdW relaxation in a fixed cell for the elastic constants, 5 runs (64 atoms, 32 k-points, spin-polarised): from 55 min (3 steps) to 2.4 h (8 steps) on 32 vCPUs, summing to 9.0 h.", "Together these used 288 vCPU-hours."]}}